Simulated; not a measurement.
{"formula": "Ba3Fe2RhO9", "space_group": "P-3m1", "property": "refractive index and optical absorption", "method": {"name": "r²SCAN+U by independent particles, moved to HSE06's gap, without excitons, local fields, phonons or spin–orbit coupling", "program": "dft", "known_error": "We have no test on magnets, and in our tests on 54 other crystals with direct gaps over 1.2 eV, it missed the refractive index measured below the gap by 3% on average."}, "notes": ["The onsets share the error of HSE06's gap. In our tests on 44 magnetic insulators of 3d metals, HSE06 missed the measured gap, mostly an edge of absorption, by 0.7 eV on average, and was usually too wide.", "The remaining notes are on the crystal's structure and ground state.", "r²SCAN+U can choose the wrong magnetic order, or give one to a crystal that really has none."], "caution": "Some of these results are doubtful; see the notes after them.", "values": {"refractive_index_at_long_wavelengths": 2.94, "electronic_permittivity": 8.65, "refractive_index_at_589_nm": 2.99, "refractive_index_at_589_nm_by_polarisation": {"across c": 2.88, "along c": 3.2}, "birefringence_at_long_wavelengths": 0.063, "birefringence_at_589_nm": 0.321, "abbe_number": null, "onset_of_direct_absorption_at_1_per_μm_eV": 1.28, "onset_above_band_gap_eV": 0.21, "onset_of_direct_absorption_at_10_per_μm_eV": 1.43, "direct_absorption_at_589_nm_per_μm": 28, "efficiency_of_an_ideal_solar_cell_0.5_μm_thick_by_direct_absorption_percent": 26.7}, "structure": {"cell": {"a": 5.693, "c": 6.982}, "sites": [["Ba", "1a", 0, 0, 0], ["Ba", "2d", "1/3", "2/3", 0.3359], ["Fe", "2d", "1/3", "2/3", 0.8543], ["Rh", "1b", 0, 0, 0.5], ["O", "3e", 0.5, 0, 0], ["O", "6i", 0.1618, 0.8382, 0.6605]], "relaxed_in": "r²SCAN+U (U = 2.5 eV on Fe)", "starting_structure": "a calculated one from the Alexandria database"}, "ground_state": {"method": "r²SCAN+U", "program": "dft", "energy_above_hull_meV_per_atom": 15, "magnetic_order": "antiferromagnetic"}, "notes_on_the_results": {"notes": ["Every transition is moved up by 0.67 eV, which makes the least direct gap 1.17 eV, as in HSE06. The band gap in HSE06 is 1.07 eV, and without phonons nothing is absorbed between the two.", "The transition across r²SCAN+U's least direct gap is forbidden or nearly so: its Kane energy 2|p|²/m is under 0.01 eV. The first transition at that point whose mean Kane energy is 1 eV or more lies 2.23 eV higher.", "The polarisations' onsets lie close together: their spread, from where one reaches 1 per μm to where all do, is 0.05 eV.", "Up to 8 eV, the mean ε₂, smoothed by 0.1 eV, has peaks of 8.9 at 1.9 eV, 7.7 at 3.7 eV, 7.3 at 4.6 eV and 4.3 at 6.5 eV.", "Light of 589 nm lies above the direct gap, so the index there is the real part of a complex one, which we haven't tested and which can change fast with the wavelength. The mean index doesn't rise from 656 nm to 486, where it is 3.16 and 2.09, so it has no Abbe number.", "Sunlight (AM1.5G) offers 44.9 mA/cm² above the band gap of 1.07 eV, of which a film 500 nm thick on a mirror, with no reflection at its front, absorbs 37.6 by direct transitions. With only the radiative loss of a perfect absorber with that gap, a film's efficiency would be 26.7%. That is as uncertain as the absorption near the edge.", "The shift exceeds the gap that it corrects, so the strength of the absorption near the edge is uncertain. Where that absorption is strong, the index is uncertain too, even at long wavelengths. In a magnet one shift for all transitions is crude, and those within an ion's own shell, which colour many such crystals, are missing.", "HSE06 can hold up moments and open a false gap in a compound of a 4d or 5d metal that is really a metal, as many ruthenates and molybdates are.", "The remaining notes are on the crystal's structure and ground state.", "The crystal lies 15 meV per atom above another structure of this formula, one built by analogy with a form of Ba₃Fe₂TiO₉, in space group P6_3mc.", "The crystal has moments on Rh, which has no U, and in our tests on such compounds the gap in r²SCAN+U was typically a third of HSE06's.", "The ground state leaves out spin–orbit coupling, which is strong on Rh, and can change or remove the moments, and with them the order and any gap."]}, "run_times": {"this_property": ["HSE06 single point with band energies (30 atoms, 36 k-points, bands at 3 k-points, spin-polarised): 1.8 min on 16 vCPUs (AMD EPYC).", "r²SCAN+U single point with independent-particle optics (30 atoms, 144 k-points, 279 bands, k·p interpolation between the k-points, spin-polarised): 91 s on 16 vCPUs (AMD EPYC).", "r²SCAN+U single point with independent-particle optics (30 atoms, 144 k-points, 1 k-point for the optics, 95 empty bands, spin-polarised): 37 s on 16 vCPUs (AMD EPYC).", "Together these used 63 vCPU-minutes."]}}